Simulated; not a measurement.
{"material": "amorphous SiO₂/largely crystalline HfO₂ with an oxide layer of 75% Zr and 25% Pm", "family": "dipole layers between amorphous silica and largely crystalline hafnia", "design": {"dopant": "Zr", "codopant": "Pm", "share": 25}, "added_cations_1e14_per_cm2": {"Pm": 1.81, "Zr": 5.44}, "method": "Learned potentials made this structure. NEP89 quenched the two films, and PET-MAD relaxed them, and then, with every mass set to 25 u, melted the middle of the stack at 5000 K, held it at 3200 K for 4.5 ps, cooled it to 1400 K in 9 ps and then to 100 K, and relaxed it. r²SCAN in our DFT code at 500 eV (PAW, Γ point, dipole correction) then relaxed it for up to 12 steps, towards 0.12 eV/Å. Atoms tagged 0 stayed where the potentials put them, and those tagged 2 moved as one body. The undoped stacks' and crystalline oxides' values were calculated beforehand in our DFT code, with the same PAW files. A threshold shift is the vacuum step of a blank, which is the same stack with a layer of HfO₂, less this stack's. The learned potential is poor for open 4f shells, so it melted La in place of Pm, and only the DFT relaxation tells the two apart. There Pm is trivalent, with its 4f electrons held in the core, so their levels are left out of the gap.", "check_against_measurements": "This method missed its check: for six elements, differences between mean shifts were 0.32 V off, where 0.25 was allowed and predicting no change gives 0.44. That supports a large change's direction, and not its size. The other quantities are unchecked. No measured shift was compared for Pm. No measured shift was compared for Zr.", "limits": "There is no silicon channel, gate metal or fixed charge, and the layer was put at the interface by hand. The potentials have no explicit long-range electrostatics. PET-MAD's energies favour large dipoles more than r²SCAN's do, so it probably exaggerates differences between layers. The slab's free faces can set its gap. The melt's height is fixed by an assumed volume for each oxide, which the added thickness mostly repeats.", "note": "This is one small glass. Its step scatters from glass to glass by 0.6 to 1.2 V, depending on the layer, so only the mean of many is a prediction. A state's shares are as our DFT code divides it among the atoms, and another division would give other shares.", "caution": "Some of these results are doubtful; see the notes after them.", "zero_of_the_shifts": "The blank only adds HfO₂ to HfO₂, which should shift nothing, yet its vacuum step lies 0.26 ± 0.05 V from that of the stack with no layer, for an unknown cause. So the zero of these shifts is unsure by about that much, and those from the blank were mostly more negative than the measured ones. This layer's mean shift is negative from the blank and positive from the stack with no layer, so the calculation doesn't show which way it moves a threshold.", "threshold_shift_of_all_cells_V": {"mean": -0.224, "standard_error": 0.069, "cells": 126, "mean_from_the_stack_with_no_layer": 0.037}, "r2SCAN": {"vacuum_step_hafnia_less_silica_eV": -0.814, "slab_gap_eV": 3.958, "highest_filled_state_shares": {"O": 0.95, "Si": 0.0, "Hf": 0.04, "Zr": 0.0, "Pm": 0.0}, "lowest_empty_state_shares": {"O": 0.32, "Si": 0.01, "Hf": 0.03, "Zr": 0.62, "Pm": 0.01}, "threshold_shift_V": -0.614, "largest_force_left_eV_per_angstrom": 0.07, "dopants": {"Pm": {"effective_coordination_number": 6.43, "oxygen_bond_angstrom": 2.394, "share_of_its_oxygens_on_Si": 0.21, "share_of_its_oxygens_on_Hf": 0.79}, "Zr": {"effective_coordination_number": 5.01, "oxygen_bond_angstrom": 2.069, "share_of_its_oxygens_on_Si": 0.35, "share_of_its_oxygens_on_Hf": 0.52}}, "Si_O_Si_bridges": 42, "oxygens_on_one_Si": 12, "O_O_bonds": 0}, "structure_from_the_learned_potentials": {"cell_angstrom": [10.5, 10.5, 29.0], "elements": "O Si Si Si O O O Si O O O Si Si O Si O Si Si Si O Si O O Si O O O Si Si O O O O O Si O O Si O O Si O O O O Si O O Si O O O O Si O Si O O O Si Si O O Si O O O O O O O O O O O O O O O Hf O O O Hf O O O Hf O O Hf O Hf O O O O Hf O O O Hf O O Hf O O Hf Hf Hf O O O Hf O Hf O O O O O Hf Hf Hf Hf O O O Hf Hf O O Hf O O O Hf Hf Hf O Hf O O O O O O Zr O O O O Zr O O O O O Zr O O Zr Zr Zr Pm Pm O", "tags": "00111100000110111001000110100110001110100111110011010100111110001101111012212111111212121221211121122221122121122121221212122111122212221121222111111111111111111111111", "positions_angstrom": [[3.377, 3.662, 5.917], [4.443, 4.417, 6.901], [7.39, 6.798, 8.919], [6.25, 3.059, 11.923], [2.244, 4.216, 16.802], [0.082, 8.373, 12.318], [4.053, 10.207, 8.366], [3.452, 9.07, 7.363], [10.32, 10.194, 5.73], [0.429, 7.787, 7.014], [9.6, 4.135, 7.228], [3.038, 0.111, 11.878], [4.871, 9.815, 9.769], [0.727, 4.237, 5.273], [5.765, 3.312, 14.818], [4.944, 3.31, 10.963], [1.279, 8.251, 11.239], [1.226, 7.245, 8.362], [0.24, 4.218, 8.347], [5.015, 7.031, 12.498], [5.361, 7.169, 6.845], [0.87, 9.965, 8.185], [9.397, 2.346, 5.24], [7.983, 9.394, 9.921], [0.836, 1.465, 9.866], [4.699, 8.564, 6.459], [7.54, 3.471, 11.023], [9.644, 3.925, 5.642], [10.428, 0.563, 8.861], [1.96, 9.707, 11.093], [9.131, 0.0, 9.641], [4.219, 6.012, 6.778], [7.773, 5.666, 7.873], [6.551, 6.678, 5.853], [1.439, 2.41, 11.033], [0.035, 9.575, 17.959], [9.81, 4.163, 9.722], [0.819, 9.331, 6.685], [4.102, 0.012, 15.918], [2.749, 7.837, 8.2], [1.814, 3.294, 6.12], [8.266, 8.159, 8.908], [2.417, 1.603, 12.097], [2.475, 7.263, 11.757], [4.328, 0.3, 10.932], [4.018, 7.08, 11.215], [6.019, 4.172, 6.508], [0.948, 5.666, 8.458], [9.081, 8.937, 12.708], [6.482, 9.977, 9.655], [9.992, 1.498, 7.607], [8.102, 8.764, 11.412], [1.41, 1.772, 5.709], [3.892, 4.118, 10.035], [2.364, 9.515, 6.234], [7.235, 5.285, 6.363], [4.472, 8.338, 10.325], [2.382, 3.588, 10.404], [0.698, 7.777, 9.817], [8.604, 4.68, 10.764], [5.296, 7.784, 13.914], [4.112, 3.984, 8.426], [5.928, 7.349, 8.373], [10.37, 1.303, 6.026], [5.394, 4.485, 15.945], [0.263, 2.878, 11.985], [1.483, 3.366, 7.718], [9.189, 5.063, 12.216], [8.863, 10.486, 13.104], [7.691, 5.98, 10.288], [4.051, 5.696, 10.402], [8.346, 4.826, 5.247], [8.011, 10.02, 15.626], [3.388, 5.46, 21.943], [10.386, 0.209, 21.94], [6.917, 6.776, 17.909], [6.886, 7.987, 21.752], [1.026, 9.01, 14.943], [5.983, 9.253, 13.858], [3.43, 7.991, 19.609], [1.766, 4.054, 19.535], [1.642, 9.33, 19.939], [5.192, 6.864, 20.087], [10.388, 3.986, 23.328], [1.866, 6.724, 20.055], [8.636, 2.692, 23.7], [8.781, 4.225, 19.93], [1.637, 1.322, 22.222], [5.023, 9.399, 19.56], [5.136, 7.944, 23.708], [3.388, 3.984, 23.325], [6.55, 9.191, 17.549], [5.139, 1.322, 22.222], [3.643, 6.419, 18.038], [3.362, 1.396, 18.237], [4.228, 2.765, 14.611], [3.386, 2.733, 21.739], [6.871, 2.825, 19.582], [5.154, 1.699, 20.191], [1.641, 5.132, 23.759], [3.387, 0.206, 21.936], [8.637, 6.578, 22.24], [1.636, 2.692, 23.693], [8.477, 6.86, 20.06], [0.672, 2.946, 16.396], [8.637, 10.389, 23.756], [10.388, 5.462, 21.947], [6.77, 8.187, 19.535], [10.386, 9.242, 23.335], [1.596, 0.248, 18.469], [1.568, 1.552, 20.115], [5.137, 2.691, 23.694], [10.38, 2.737, 21.741], [8.707, 5.604, 18.436], [5.138, 5.131, 23.758], [10.295, 8.377, 19.643], [10.378, 7.989, 21.753], [8.634, 7.946, 23.714], [8.476, 9.335, 19.554], [6.886, 2.735, 21.74], [4.884, 4.035, 19.183], [8.636, 1.325, 22.225], [5.431, 5.342, 17.805], [5.139, 6.574, 22.236], [6.888, 3.984, 23.328], [8.605, 1.697, 19.957], [9.054, 6.876, 16.353], [10.333, 4.354, 17.826], [7.12, 0.436, 13.968], [3.387, 9.24, 23.331], [6.889, 5.46, 21.944], [1.638, 10.387, 23.753], [10.378, 3.048, 19.659], [5.136, 10.387, 23.754], [1.634, 7.946, 23.706], [8.639, 5.133, 23.76], [1.638, 5.676, 18.218], [3.404, 2.769, 19.696], [6.887, 9.24, 23.334], [7.16, 4.229, 18.068], [1.637, 6.575, 22.236], [6.888, 0.207, 21.94], [3.385, 7.985, 21.751], [6.488, 1.478, 18.061], [1.62, 3.102, 14.462], [6.401, 1.543, 12.442], [3.234, 10.207, 13.428], [4.989, 0.128, 17.87], [6.24, 6.942, 14.923], [1.622, 1.063, 16.174], [1.705, 6.895, 16.302], [6.745, 2.08, 15.148], [2.739, 8.815, 15.832], [3.02, 9.188, 17.843], [8.778, 7.986, 14.006], [0.777, 5.677, 14.08], [9.608, 3.24, 15.225], [10.45, 6.79, 18.467], [2.868, 1.353, 14.623], [0.081, 1.792, 18.037], [6.115, 3.96, 13.333], [7.493, 8.082, 15.936], [10.286, 3.998, 13.512], [0.043, 7.295, 15.028], [8.559, 0.393, 17.731], [3.002, 5.141, 14.887], [3.85, 7.62, 14.686]]}, "structure_after_r2SCAN": {"cell_angstrom": [10.5, 10.5, 29.0], "elements": "O Si Si Si O O O Si O O O Si Si O Si O Si Si Si O Si O O Si O O O Si Si O O O O O Si O O Si O O Si O O O O Si O O Si O O O O Si O Si O O O Si Si O O Si O O O O O O O O O O O O O O O Hf O O O Hf O O O Hf O O Hf O Hf O O O O Hf O O O Hf O O Hf O O Hf Hf Hf O O O Hf O Hf O O O O O Hf Hf Hf Hf O O O Hf Hf O O Hf O O O Hf Hf Hf O Hf O O O O O O Zr O O O O Zr O O O O O Zr O O Zr Zr Zr Pm Pm O", "tags": "00111100000110111001000110100110001110100111110011010100111110001101111012212111111212121221211121122221122121122121221212122111122212221121222111111111111111111111111", "positions_angstrom": [[3.377, 3.662, 5.917], [4.443, 4.417, 6.901], [7.4, 6.828, 8.888], [6.291, 3.15, 11.836], [2.335, 4.406, 16.664], [0.098, 8.484, 12.271], [4.053, 10.207, 8.366], [3.452, 9.07, 7.363], [10.32, 10.194, 5.73], [0.429, 7.787, 7.014], [9.6, 4.135, 7.228], [3.053, 0.13, 11.852], [4.883, 9.846, 9.756], [0.727, 4.237, 5.273], [5.775, 3.539, 14.645], [4.952, 3.359, 10.92], [1.304, 8.293, 11.215], [1.226, 7.245, 8.362], [0.24, 4.218, 8.347], [5.094, 7.093, 12.439], [5.361, 7.169, 6.845], [0.87, 9.965, 8.185], [9.397, 2.346, 5.24], [7.979, 9.415, 9.868], [0.852, 1.47, 9.847], [4.699, 8.564, 6.459], [7.566, 3.52, 10.909], [9.644, 3.925, 5.642], [10.428, 0.563, 8.861], [1.995, 9.74, 11.033], [9.132, 0.019, 9.632], [4.219, 6.012, 6.778], [7.773, 5.666, 7.873], [6.551, 6.678, 5.853], [1.429, 2.432, 11.008], [0.102, 9.833, 17.739], [9.815, 4.184, 9.7], [0.819, 9.331, 6.685], [4.216, 0.342, 15.709], [2.749, 7.837, 8.2], [1.814, 3.294, 6.12], [8.268, 8.195, 8.835], [2.412, 1.62, 12.076], [2.51, 7.33, 11.761], [4.353, 0.33, 10.924], [4.045, 7.123, 11.198], [6.019, 4.172, 6.508], [0.948, 5.666, 8.458], [9.085, 9.073, 12.614], [6.487, 10.01, 9.605], [9.992, 1.498, 7.607], [8.103, 8.776, 11.348], [1.41, 1.772, 5.709], [3.882, 4.154, 10.022], [2.364, 9.515, 6.234], [7.235, 5.285, 6.363], [4.487, 8.367, 10.29], [2.38, 3.611, 10.397], [0.705, 7.776, 9.817], [8.61, 4.743, 10.705], [5.416, 7.831, 13.857], [4.112, 3.984, 8.426], [5.928, 7.349, 8.373], [10.37, 1.303, 6.026], [5.361, 4.716, 15.746], [0.247, 2.918, 11.929], [1.483, 3.366, 7.718], [9.215, 5.195, 12.116], [8.842, 10.631, 12.933], [7.686, 6.044, 10.263], [4.018, 5.731, 10.399], [8.346, 4.826, 5.247], [8.147, 10.29, 15.521], [3.467, 5.766, 21.686], [10.465, 0.516, 21.683], [6.996, 7.081, 17.682], [6.965, 8.294, 21.496], [1.101, 9.224, 14.81], [6.092, 9.322, 13.857], [3.509, 8.294, 19.352], [1.826, 4.338, 19.334], [1.748, 9.616, 19.687], [5.278, 7.152, 19.83], [10.466, 4.292, 23.072], [1.948, 7.028, 19.816], [8.714, 2.999, 23.443], [8.835, 4.497, 19.682], [1.716, 1.629, 21.966], [5.086, 9.699, 19.353], [5.215, 8.251, 23.452], [3.467, 4.291, 23.069], [6.644, 9.504, 17.384], [5.218, 1.628, 21.966], [3.717, 6.702, 17.812], [3.429, 1.688, 17.986], [4.228, 3.069, 14.338], [3.464, 3.04, 21.482], [6.952, 3.134, 19.322], [5.224, 1.969, 19.908], [1.72, 5.439, 23.503], [3.466, 0.513, 21.68], [8.716, 6.884, 21.983], [1.715, 2.998, 23.437], [8.553, 7.143, 19.813], [0.724, 3.186, 16.219], [8.716, 10.695, 23.5], [10.467, 5.768, 21.69], [6.843, 8.477, 19.314], [10.465, 9.548, 23.078], [1.666, 0.521, 18.211], [1.641, 1.834, 19.852], [5.216, 2.998, 23.438], [10.458, 3.044, 21.485], [8.783, 5.895, 18.192], [5.216, 5.438, 23.502], [10.399, 8.645, 19.406], [10.457, 8.295, 21.497], [8.713, 8.252, 23.458], [8.567, 9.611, 19.359], [6.965, 3.042, 21.483], [4.962, 4.323, 18.936], [8.715, 1.632, 21.968], [5.504, 5.646, 17.569], [5.218, 6.88, 21.98], [6.967, 4.291, 23.071], [8.681, 1.974, 19.716], [9.139, 7.104, 16.213], [10.412, 4.613, 17.601], [7.146, 0.592, 13.924], [3.466, 9.547, 23.075], [6.968, 5.767, 21.688], [1.717, 10.694, 23.497], [10.433, 3.323, 19.418], [5.215, 10.694, 23.498], [1.713, 8.252, 23.45], [8.718, 5.44, 23.504], [1.725, 5.947, 18.013], [3.47, 3.068, 19.44], [6.966, 9.546, 23.078], [7.225, 4.541, 17.814], [1.716, 6.881, 21.98], [6.967, 0.514, 21.683], [3.464, 8.292, 21.495], [6.636, 1.77, 17.834], [1.682, 3.353, 14.308], [6.41, 1.642, 12.366], [3.264, 10.25, 13.404], [5.097, 0.471, 17.714], [6.385, 7.026, 14.858], [1.69, 1.309, 15.984], [1.784, 7.073, 16.1], [6.697, 2.278, 15.021], [2.88, 9.087, 15.566], [3.106, 9.466, 17.571], [8.812, 8.174, 13.939], [0.877, 5.896, 13.888], [9.649, 3.497, 15.066], [10.543, 7.043, 18.266], [2.942, 1.584, 14.456], [0.093, 2.023, 17.808], [6.229, 4.135, 13.174], [7.578, 8.321, 15.798], [10.377, 4.194, 13.379], [0.146, 7.496, 14.884], [8.641, 0.605, 17.643], [3.013, 5.336, 14.794], [3.963, 7.689, 14.613]]}, "notes_on_the_results": {"known_limit": "Where our DFT code holds a lanthanide's 4f shell in the core, it uses pslibrary's PAW files with an added f projector. That projector was set by agreement with VASP, so a repeat in VASP isn't wholly independent. "}, "run_times": ["melt and quench of 2 cells with the learned potential PET-MAD, 64 runs (167 atoms): 2,367 to 5,759 s each on 4 vCPUs (AMD EPYC, Intel Xeon).", "r²SCAN relaxation in our DFT code, 127 runs (167 atoms): 127 to 958 s each on 16 vCPUs (AMD EPYC, Intel Xeon).", "HSE06 single point in our DFT code, 4 runs (167 atoms): 510 to 1,216 s each on 16 vCPUs (AMD EPYC, Intel Xeon)."]}